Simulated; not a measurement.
{"material": "La(001) on ZrO₂(001) (tetragonal zirconia structure)", "family": "metal films on ceramics with which they would react", "design": {"metal": "La(001)", "substrate": "t-ZrO2(001)"}, "interface": "La(001) on ZrO₂(001) (tetragonal zirconia structure)", "metal_structure": "fcc", "model": "A clean film on a clean face, at 0 K. It is strained to a common cell with at least six of its atoms to a layer, and never to a smaller one or a multiple of that, even where the two lattices match, so it usually meets the face at many different sites. The work of adhesion is the work to part them, or twice the metal's surface energy if that is less. The contact angle follows from it by the Young–Dupré equation.", "method": "r²SCAN+rVV10 with PAW at 450 eV, in the DFT code. The learned potential PET-MAD searched for the face's reconstruction and the film's placing, and DFT relaxed the lowest that it found, with the ceramic's lower half held and the film's outer layers rigid. There is no dipole correction. Each material's crystal and surface energy, and an insulator's band edges, were calculated once beforehand, and aren't among this design's timed runs.", "check_against_measurements": {"summary": "This method failed its check. On 45 pairs that would react, changes in the work of adhesion were 1.3 J/m² from those of liquid drops, mostly read at second hand, where 0.45 was allowed and predicting none gives 0.94. Under half of the large changes had the right sign. The drops' works were divided by 0.78, for temperature. A real drop lies on the products of its reaction, while this film lies on the unreacted crystal. The angle was not scored, and the height and any barrier are unchecked.", "properties": {}}, "known_limit": "The work to part is the strained film's, while the metal's surface energy is the unstrained one. The contact angle, the cap on the work of adhesion and any interface energy therefore mix the two, and may be biased where the strain changes the film's area by over 5%, as it does in this cell. The size of that bias wasn't calculated.", "warnings": ["A barrier below about 1 eV may be no barrier at all, since r²SCAN's Fermi level stops near its own conduction edge, which lies up to 0.8 eV below HSE06's."], "caution": "Some of these results are doubtful; see the notes after them.", "work_of_adhesion_J_per_m2": 1.68, "work_to_part_J_per_m2": 1.76, "work_to_part_before_sides_relax_J_per_m2": 2.4, "work_to_part_by_PET_MAD_J_per_m2": 1.49, "given_back_as_sides_relax_J_per_m2": {"film": 0.34, "ceramic": 0.31}, "contact_angle_degrees": 0, "metal_surface_energy_J_per_m2": 0.84, "ceramic_surface_energy_mean_of_both_faces_J_per_m2": 1.67, "first_layer_above_highest_ceramic_atom_angstrom": 1.8, "first_layer_to_nearest_ceramic_atom": {"La–O": {"least_angstrom": 2.27, "mean_angstrom": 2.38, "film_atoms": 8, "film_atoms_near_the_least": 8, "near_means_within_angstrom": 0.35}, "La–Zr": {"least_angstrom": 3.49, "mean_angstrom": 3.6, "film_atoms": 8, "film_atoms_near_the_least": 8, "near_means_within_angstrom": 0.35}}, "in_the_top_angstrom_of_a_cell_of_the_bare_face": "1 O and 1 Zr", "area_angstrom2": 116.2, "film_principal_strains": [0.0305, 0.0305], "angle_as_laid_between_film_shortest_in_plane_bond_and_face_shortest_repeat_degrees": 45.0, "k_mesh": [3, 3, 1], "electron_barrier_with_HSE06_edges_eV": 0.72, "ceramic_HSE06_gap_on_its_mesh_eV": 5.71, "barrier_range_over_the_middle_atoms_eV": 0.55, "barrier_definition": "The bulk's HSE06 conduction edge, lined up on the electrostatic potential at the slab's middle atoms, less the slab's r²SCAN+rVV10 Fermi level. The range is the span of those atoms' line-ups. That span is between single sites of a thin, relaxed slab, and isn't the mean's error. In 173 test designs the innermost atoms alone moved the mean by at most about 0.25 eV.", "bulk_HSE06_and_r2SCAN_edges_seconds_on_16_CPUs": 43, "structure_relaxed_by_PET_MAD": {"cell_angstrom": [[10.78, 0.0, 0.0], [0.0, 10.78, 0.0], [0.0, 0.0, 30.841]], "elements": ["O", "O", "O", "O", "O", "O", "O", "O", "O", "Zr", "Zr", "Zr", "Zr", "Zr", "Zr", "Zr", "Zr", "Zr", "O", "O", "O", "O", "O", "O", "O", "O", "O", "O", "O", "O", "O", "O", "O", "O", "O", "O", "Zr", "Zr", "Zr", "Zr", "Zr", "Zr", "Zr", "Zr", "Zr", "O", "O", "O", "O", "O", "O", "O", "O", "O", "O", "O", "O", "O", "O", "O", "O", "O", "O", "Zr", "Zr", "Zr", "Zr", "Zr", "Zr", "Zr", "Zr", "Zr", "O", "O", "O", "O", "O", "O", "O", "O", "O", "O", "O", "O", "O", "O", "O", "O", "O", "O", "Zr", "Zr", "Zr", "Zr", "Zr", "Zr", "Zr", "Zr", "Zr", "O", "O", "O", "O", "O", "O", "O", "O", "O", "La", "La", "La", "La", "La", "La", "La", "La", "La", "La", "La", "La", "La", "La", "La", "La", "La", "La", "La", "La", "La", "La", "La", "La", "La", "La", "La", "La", "La", "La", "La", "La"], "positions_angstrom": [[1.761, 10.779, 5.5], [1.761, 3.592, 5.5], [1.761, 7.185, 5.5], [5.355, 10.779, 5.5], [5.355, 3.592, 5.5], [5.355, 7.185, 5.5], [8.948, 10.779, 5.5], [8.948, 3.592, 5.5], [8.948, 7.185, 5.5], [10.743, 10.779, 6.444], [10.743, 3.592, 6.444], [10.743, 7.185, 6.444], [3.556, 10.779, 6.444], [3.556, 3.592, 6.444], [3.556, 7.185, 6.444], [7.15, 10.779, 6.444], [7.15, 3.592, 6.444], [7.15, 7.185, 6.444], [10.75, 1.795, 7.387], [10.75, 5.389, 7.387], [10.75, 8.982, 7.387], [3.563, 1.795, 7.387], [3.563, 5.389, 7.387], [3.563, 8.982, 7.387], [7.156, 1.795, 7.387], [7.156, 5.389, 7.387], [7.156, 8.982, 7.387], [1.775, 10.779, 8.101], [1.775, 3.592, 8.101], [1.775, 7.186, 8.101], [5.368, 10.779, 8.101], [5.368, 3.592, 8.101], [5.368, 7.186, 8.101], [8.962, 10.779, 8.101], [8.962, 3.592, 8.101], [8.962, 7.186, 8.101], [1.798, 1.796, 9.085], [1.798, 5.389, 9.085], [1.798, 8.983, 9.085], [5.391, 1.796, 9.085], [5.391, 5.389, 9.085], [5.391, 8.983, 9.085], [8.985, 1.796, 9.085], [8.985, 5.389, 9.085], [8.985, 8.983, 9.085], [0.0, 1.797, 10.118], [0.0, 5.39, 10.118], [0.0, 8.984, 10.118], [3.594, 1.797, 10.118], [3.594, 5.39, 10.118], [3.594, 8.984, 10.118], [7.187, 1.797, 10.118], [7.187, 5.39, 10.118], [7.187, 8.984, 10.118], [1.786, -0.003, 10.744], [1.787, 3.594, 10.76], [1.786, 7.193, 10.74], [5.388, -0.002, 10.724], [5.378, 3.594, 10.801], [5.388, 7.193, 10.726], [8.965, 0.014, 10.773], [8.98, 3.593, 10.756], [8.965, 7.177, 10.765], [0.002, 10.787, 11.692], [0.004, 3.593, 11.701], [-0.0, 7.188, 11.686], [3.612, 10.773, 11.674], [3.592, 3.592, 11.739], [3.611, 7.205, 11.673], [7.176, 10.789, 11.728], [7.204, 3.596, 11.717], [7.179, 7.187, 11.723], [10.609, 1.804, 12.756], [10.608, 5.382, 12.742], [10.512, 8.987, 12.691], [3.412, 1.763, 12.722], [3.404, 5.426, 12.718], [3.387, 8.987, 12.744], [6.953, 1.814, 12.75], [6.957, 5.378, 12.749], [7.046, 8.984, 12.749], [1.539, 10.765, 13.414], [1.637, 3.589, 13.426], [1.539, 7.215, 13.4], [5.197, 10.742, 13.358], [5.036, 3.597, 13.574], [5.192, 7.227, 13.362], [8.739, 10.819, 13.494], [8.765, 3.592, 13.466], [8.75, 7.155, 13.478], [1.621, 1.776, 14.294], [1.66, 5.418, 14.265], [1.771, 8.987, 14.319], [5.22, 1.726, 14.317], [5.238, 5.462, 14.317], [5.317, 8.987, 14.384], [8.855, 1.813, 14.416], [8.884, 5.379, 14.397], [8.965, 8.984, 14.324], [10.701, 1.905, 15.408], [10.732, 5.308, 15.364], [10.756, 9.018, 15.303], [3.36, 1.655, 15.34], [3.38, 5.546, 15.336], [3.474, 8.984, 15.445], [6.991, 1.986, 15.384], [7.011, 5.21, 15.387], [7.146, 8.973, 15.385], [14.437, 10.99, 17.178], [10.888, 9.076, 17.654], [14.416, 17.778, 17.171], [10.429, 16.319, 17.694], [10.315, 12.493, 17.761], [17.822, 10.762, 17.096], [7.131, 17.929, 17.093], [17.657, 14.379, 17.258], [17.141, 12.164, 19.93], [15.475, 9.055, 19.919], [16.855, 16.708, 20.197], [13.892, 14.414, 19.73], [12.25, 11.248, 20.32], [8.896, 8.849, 20.009], [12.272, 17.66, 20.271], [9.198, 15.034, 20.225], [14.548, 11.802, 22.726], [11.852, 9.107, 22.726], [14.548, 17.192, 22.726], [11.852, 14.497, 22.726], [9.157, 11.802, 22.726], [17.243, 9.107, 22.726], [9.157, 17.192, 22.726], [17.243, 14.497, 22.726], [17.243, 11.802, 25.341], [14.548, 9.107, 25.341], [17.243, 17.192, 25.341], [14.548, 14.497, 25.341], [11.852, 11.802, 25.341], [9.157, 9.107, 25.341], [11.852, 17.192, 25.341], [9.157, 14.497, 25.341]]}, "structure_relaxed_by_DFT": {"cell_angstrom": [[10.78, 0.0, 0.0], [0.0, 10.78, 0.0], [0.0, 0.0, 30.841]], "elements": ["O", "O", "O", "O", "O", "O", "O", "O", "O", "Zr", "Zr", "Zr", "Zr", "Zr", "Zr", "Zr", "Zr", "Zr", "O", "O", "O", "O", "O", "O", "O", "O", "O", "O", "O", "O", "O", "O", "O", "O", "O", "O", "Zr", "Zr", "Zr", "Zr", "Zr", "Zr", "Zr", "Zr", "Zr", "O", "O", "O", "O", "O", "O", "O", "O", "O", "O", "O", "O", "O", "O", "O", "O", "O", "O", "Zr", "Zr", "Zr", "Zr", "Zr", "Zr", "Zr", "Zr", "Zr", "O", "O", "O", "O", "O", "O", "O", "O", "O", "O", "O", "O", "O", "O", "O", "O", "O", "O", "Zr", "Zr", "Zr", "Zr", "Zr", "Zr", "Zr", "Zr", "Zr", "O", "O", "O", "O", "O", "O", "O", "O", "O", "La", "La", "La", "La", "La", "La", "La", "La", "La", "La", "La", "La", "La", "La", "La", "La", "La", "La", "La", "La", "La", "La", "La", "La", "La", "La", "La", "La", "La", "La", "La", "La"], "positions_angstrom": [[1.761, 10.779, 5.5], [1.761, 3.592, 5.5], [1.761, 7.185, 5.5], [5.355, 10.779, 5.5], [5.355, 3.592, 5.5], [5.355, 7.185, 5.5], [8.948, 10.779, 5.5], [8.948, 3.592, 5.5], [8.948, 7.185, 5.5], [10.743, 10.779, 6.444], [10.743, 3.592, 6.444], [10.743, 7.185, 6.444], [3.556, 10.779, 6.444], [3.556, 3.592, 6.444], [3.556, 7.185, 6.444], [7.15, 10.779, 6.444], [7.15, 3.592, 6.444], [7.15, 7.185, 6.444], [10.75, 1.795, 7.387], [10.75, 5.389, 7.387], [10.75, 8.982, 7.387], [3.563, 1.795, 7.387], [3.563, 5.389, 7.387], [3.563, 8.982, 7.387], [7.156, 1.795, 7.387], [7.156, 5.389, 7.387], [7.156, 8.982, 7.387], [1.775, 10.779, 8.101], [1.775, 3.592, 8.101], [1.775, 7.186, 8.101], [5.368, 10.779, 8.101], [5.368, 3.592, 8.101], [5.368, 7.186, 8.101], [8.962, 10.779, 8.101], [8.962, 3.592, 8.101], [8.962, 7.186, 8.101], [1.798, 1.796, 9.085], [1.798, 5.389, 9.085], [1.798, 8.983, 9.085], [5.391, 1.796, 9.085], [5.391, 5.389, 9.085], [5.391, 8.983, 9.085], [8.985, 1.796, 9.085], [8.985, 5.389, 9.085], [8.985, 8.983, 9.085], [0.0, 1.797, 10.118], [0.0, 5.39, 10.118], [0.0, 8.984, 10.118], [3.594, 1.797, 10.118], [3.594, 5.39, 10.118], [3.594, 8.984, 10.118], [7.187, 1.797, 10.118], [7.187, 5.39, 10.118], [7.187, 8.984, 10.118], [1.79, -0.004, 10.695], [1.804, 3.595, 10.727], [1.79, 7.193, 10.696], [5.394, -0.008, 10.694], [5.395, 3.594, 10.779], [5.393, 7.198, 10.697], [8.972, 0.02, 10.725], [8.98, 3.595, 10.722], [8.974, 7.17, 10.723], [-0.019, 10.805, 11.704], [-0.002, 3.598, 11.701], [-0.018, 7.171, 11.705], [3.608, 10.772, 11.682], [3.612, 3.599, 11.767], [3.608, 7.207, 11.685], [7.178, 10.783, 11.754], [7.212, 3.599, 11.763], [7.179, 7.195, 11.752], [10.774, 1.828, 12.71], [10.77, 5.366, 12.716], [10.714, 8.988, 12.686], [3.561, 1.755, 12.704], [3.562, 5.441, 12.704], [3.506, 8.99, 12.756], [7.079, 1.811, 12.74], [7.075, 5.386, 12.734], [7.349, 8.988, 12.68], [1.711, 10.79, 13.294], [1.836, 3.599, 13.365], [1.711, 7.186, 13.294], [5.354, 10.709, 13.322], [5.151, 3.598, 13.584], [5.351, 7.272, 13.329], [8.986, 10.833, 13.443], [8.927, 3.598, 13.42], [8.986, 7.144, 13.44], [1.733, 1.787, 14.234], [1.734, 5.41, 14.237], [1.718, 8.989, 14.169], [5.27, 1.683, 14.33], [5.268, 5.513, 14.328], [5.156, 8.993, 14.493], [8.954, 1.829, 14.428], [8.967, 5.371, 14.427], [8.966, 8.989, 14.32], [10.875, 1.851, 15.358], [10.882, 5.377, 15.371], [10.861, 8.988, 15.297], [3.394, 1.626, 15.357], [3.392, 5.589, 15.358], [3.267, 8.982, 15.493], [7.059, 1.857, 15.328], [7.063, 5.341, 15.316], [7.105, 8.995, 15.25], [14.467, 11.014, 17.195], [10.933, 9.056, 17.57], [14.476, 17.781, 17.188], [10.325, 16.317, 17.639], [10.339, 12.587, 17.63], [17.826, 10.736, 16.995], [7.062, 18.014, 16.972], [17.932, 14.383, 17.177], [17.396, 11.858, 20.331], [14.917, 9.055, 20.375], [17.395, 17.04, 20.316], [14.64, 14.43, 19.746], [12.167, 11.536, 20.244], [9.239, 9.055, 20.306], [12.18, 17.361, 20.219], [9.192, 14.44, 20.372], [14.698, 11.75, 22.657], [12.002, 9.055, 22.657], [14.698, 17.14, 22.657], [12.002, 14.445, 22.657], [9.307, 11.75, 22.657], [17.393, 9.055, 22.657], [9.307, 17.14, 22.657], [17.393, 14.445, 22.657], [17.393, 11.75, 25.272], [14.698, 9.055, 25.272], [17.393, 17.14, 25.272], [14.698, 14.445, 25.272], [12.002, 11.75, 25.272], [9.307, 9.055, 25.272], [12.002, 17.14, 25.272], [9.307, 14.445, 25.272]]}, "work_of_adhesion_is_capped": "The calculated work to part is larger than the metal's own work of cohesion, so the work of adhesion is the latter. The work to part is the interface's, and a margin of under about 0.1 J/m² doesn't settle which would break first.", "notes_on_the_results": {"warnings": ["The first layer's atoms have moved sideways against one another by 1.4 Å in rms, so that layer has turned or rearranged under the rest of the film, and the results are for that structure. In PET-MAD this placing takes 1.49 J/m² to part, against a median of 1.49 for all 16.", "By PET-MAD's energies of known phases, these two would react, by 0.25 eV an atom. This is their contact before any new phase has grown."]}, "run_times": ["search of a film's placings with PET-MAD (140 atoms): 185 s on 16 vCPUs (AMD EPYC).", "r²SCAN+rVV10 relaxation of a slab, 6 runs (32 to 140 atoms): 116 to 2,159 s each on 16 vCPUs (AMD EPYC, Intel Xeon).", "r²SCAN+rVV10 levels of a slab (140 atoms): 214 s on 16 vCPUs (Intel Xeon)."]}